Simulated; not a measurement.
{"formula": "Hg2Ni2OF6", "space_group": "Fd-3m", "property": "altermagnetism and spin splitting", "method": {"name": "r²SCAN+U (U = 2.4 eV on Ni)", "program": "dft", "known_error": "Its classing of a given order agreed with a second analysis for all 137 antiferromagnets in our tests, and r²SCAN overstated the largest splitting by 40% in the one metal that we set against photoemission (Yang et al., arXiv:2405.12575)."}, "notes": ["These values belong to the calculated collinear order, which may well not be the real one, and another order would have others.", "A mean splitting is over a k-mesh with points where symmetry allows no splitting, which in our tests made it typically 5% too low, and can hide most of a small one.", "The remaining notes are on the crystal's structure and ground state.", "In our tests on five chlorides and bromides, the gap in r²SCAN with a U was up to 1.5 eV too narrow. We have tested no fluoride, whose gap may be several eV too narrow.", "With spin–orbit coupling a gap in r²SCAN+U is usually too narrow, so it needn't be nearer the real one than the gap without.", "r²SCAN+U can choose the wrong magnetic order, or give one to a crystal that really has none."], "values": {"is_altermagnet": true, "largest_spin_moment_within_a_sphere_μB": 1.74, "wave_type": "d", "mean_splitting_in_the_top_1_eV_of_filled_states_eV": 0.041, "mean_splitting_in_the_bottom_1_eV_of_empty_states_eV": 0.003, "largest_splitting_in_those_filled_states_eV": 0.256, "is_clearly_below_other_sorts_of_order": false, "best_other_order_less_best_altermagnet_meV_per_magnetic_atom": 0.3}, "structure": {"origin_choice": 2, "cell": {"a": 10.363}, "sites": [["Hg", "16c", 0, 0, 0], ["Ni", "16d", 0.5, 0.5, 0.5], ["O", "8a", 0.125, 0.125, 0.125], ["F", "48f", 0.426, 0.125, 0.125]], "relaxed_in": "r²SCAN+U (U = 2.4 eV on Ni)", "starting_structure": "a measured one from the Crystallography Open Database"}, "ground_state": {"method": "r²SCAN+U", "program": "dft", "energy_above_hull_meV_per_atom": 0, "magnetic_order": "antiferromagnetic"}, "notes_on_the_results": {"notes": ["In the calculated order, spins are opposed in 2/3 of the Ni–Ni pairs at 3.66 Å. The real crystal's pattern can be another.", "It is an altermagnet, of d-wave type. No translation or inversion takes one spin's atoms to the other's, but a fourfold screw rotation does. So the two spins' bands are split, with a sign that changes across two surfaces through Γ. Of the orders that were searched, the best that isn't an altermagnet lies within 0.5 meV per Ni of it, which is too close to rank. That compares the best order of each sort on the structure and k-points of the search's rougher runs, and so leaves out what each gains by relaxing. The two oppose about the same shares of the near pairs of spins, so a list of orders by those shares may show them as one. An order that alternates from cell to cell is no altermagnet. For each of the 3 distinct ways to double the cell, the one that is most like this order was also run, with no atom moved from this order's own relaxed structure. The lowest of those, which alternates across the (100) planes, lies within 0.5 meV per Ni of it, which is too close to rank. The energy that is given for the best other order counts the lowest of the doubled cells too.", "The splittings leave out spin–orbit coupling, and are between each band and the same band of the other spin at its k-point. The largest splitting found in the top 1 eV of the filled states is 0.26 eV, between −1.16 and −0.91 eV from the valence top, at L. Bands are paired in order of energy, which understates a splitting where they cross."]}, "run_times": {"this_property": ["r²SCAN+U single point (22 atoms, 4×4×4 k-mesh, spin-polarised): 37 s on 4 vCPUs (AMD EPYC).", "r²SCAN+U single point, 3 runs (44 atoms, 32 k-points, spin-polarised): 36 to 51 s each on 16 vCPUs (AMD EPYC), summing to 2.1 min.", "Together these used 36 vCPU-minutes."]}}